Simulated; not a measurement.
{"formula": "CuCrZrSe4", "space_group": "Imma", "property": "effective masses", "method": {"name": "r²SCAN without spin–orbit coupling or phonons, as the bare bands' conductivity masses, averaged over each edge's carriers at 300 K", "program": "The DFT code and BoltzTraP2 26.3.1", "known_error": "Our tests don't cover masses that fail their checks, or that are from a gap under 0.1 eV."}, "notes": ["Carrier masses, by BoltzTraP2 on the DFT code's bands in r²SCAN without spin–orbit coupling, whose gap is 0.07 eV. They are averaged over the carriers in all of a band edge's valleys at 300 K, with one relaxation time. The figures in these notes are only a guide, and aren't given as values.", "The remaining notes are on the crystal's structure and ground state.", "r²SCAN can choose the wrong magnetic order, or give one to a crystal that really has none."], "caution": "Some of these results are doubtful; see the notes after them.", "structure": {"cell": {"a": 7.565, "b": 7.607, "c": 10.658}, "sites": [["Cu", "4e", 0, 0.25, 0.6206], ["Cr", "4a", 0, 0, 0], ["Zr", "4c", 0.25, 0.25, 0.25], ["Se", "8h", 0, -0.0004, 0.7577], ["Se", "8i", 0.2306, 0.25, 0.9985]], "relaxed_in": "r²SCAN", "starting_structure": "a calculated one from the Materials Project"}, "values": {"electron_mass_mₑ": null, "hole_mass_mₑ": null}, "ground_state": {"method": "r²SCAN", "program": "dft", "energy_above_hull_meV_per_atom": 9, "magnetic_order": "antiferromagnetic"}, "notes_on_the_results": {"notes": ["Electrons: 0.15 mₑ along b, 0.26 along c and 0.30 along a, with a harmonic mean of 0.22. Their density-of-states mass, with all bands and valleys, is 0.17 mₑ. At the edge's own wavevector, the next band of its spin lies 0.22 eV higher. Among the states within 0.1 eV of the edge, that vertical distance falls to about 0.13 eV.", "Holes: 0.27 mₑ along a, 0.55 along c and 0.76 along b, with a harmonic mean of 0.44. Their density-of-states mass, with all bands and valleys, is 0.67 mₑ. At the edge's own wavevector, the next band of its spin lies 0.02 eV lower. Among the states within 0.1 eV of the edge, that vertical distance falls to zero.", "The magnetic cell is twice as large as the crystal's primitive cell. That folds the bands, so the next band can be the same one, brought from another wavevector.", "With a gap under 0.1 eV the masses are unsure, since a slight error in the levels could close it, or change a light mass greatly.", "The remaining notes are on the crystal's structure and ground state.", "Calculated moments can open a gap as narrow as this crystal's in one that is really a metal, as r²SCAN's do in TaSe₂, though a real gap may also be wider."]}, "run_times": {"this_property": ["r²SCAN single point with band energies, 8 runs (28 atoms, 150 k-points, spin-polarised): from 67 s (bands at 26 k-points) to 5.4 min (bands at 160 k-points) on 16 vCPUs (AMD EPYC), summing to 25 min.", "BoltzTraP2, band interpolation and Boltzmann transport (28 atoms, 14 bands, 567 irreducible k-points): 9 s on 4 vCPUs (Intel Xeon).", "Together these used 6.7 vCPU-hours."]}}